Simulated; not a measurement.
{"material": "amorphous SiO₂/largely crystalline HfO₂ with an oxide layer of 50% Nb and 50% Zr", "family": "dipole layers between amorphous silica and largely crystalline hafnia", "design": {"dopant": "Nb", "codopant": "Zr", "share": 50}, "added_cations_1e14_per_cm2": {"Nb": 3.63, "Zr": 3.63}, "method": "Learned potentials made this structure. NEP89 quenched the two films, and PET-MAD relaxed them, and then, with every mass set to 25 u, melted the middle of the stack at 5000 K, held it at 3200 K for 4.5 ps, cooled it to 1400 K in 9 ps and then to 100 K, and relaxed it. r²SCAN at 500 eV (PAW, Γ point, dipole correction) then relaxed it for up to 12 steps, towards 0.12 eV/Å. Atoms tagged 0 stayed where the potentials put them, and those tagged 2 moved as one body. The undoped stacks' and crystalline oxides' values were calculated beforehand in the DFT code, with the same PAW files. A threshold shift is the vacuum step of a blank, which is the same stack with a layer of HfO₂, less this stack's.", "check_against_measurements": "This method missed its check: for six elements, differences between mean shifts were 0.32 V off, where 0.25 was allowed and predicting no change gives 0.44. That supports a large change's direction, and not its size. The other quantities are unchecked. No measured shift was compared for Nb. No measured shift was compared for Zr.", "limits": "There is no silicon channel, gate metal or fixed charge, and the layer was put at the interface by hand. The potentials have no explicit long-range electrostatics. PET-MAD's energies favour large dipoles more than r²SCAN's do, so it probably exaggerates differences between layers. The slab's free faces can set its gap. The melt's height is fixed by an assumed volume for each oxide, which the added thickness mostly repeats.", "note": "This is one small glass. Its step scatters from glass to glass by 0.6 to 1.2 V, depending on the layer, so only the mean of many is a prediction. A state's shares are as the DFT code divides it among the atoms, and another division would give other shares.", "zero_of_the_shifts": "The blank only adds HfO₂ to HfO₂, which should shift nothing, yet its vacuum step lies 0.26 ± 0.05 V from that of the stack with no layer, for an unknown cause. So the zero of these shifts is unsure by about that much, and those from the blank were mostly more negative than the measured ones. This layer's mean shift is negative from the blank and positive from the stack with no layer, so the calculation doesn't show which way it moves a threshold.", "threshold_shift_of_all_cells_V": {"mean": -0.132, "standard_error": 0.067, "cells": 126, "mean_from_the_stack_with_no_layer": 0.133}, "r2SCAN": {"vacuum_step_hafnia_less_silica_eV": -0.871, "slab_gap_eV": 2.913, "highest_filled_state_shares": {"Si": 0.0, "O": 0.95, "Hf": 0.05, "Zr": 0.0, "Nb": 0.0}, "lowest_empty_state_shares": {"Si": 0.01, "O": 0.33, "Hf": 0.04, "Zr": 0.01, "Nb": 0.61}, "threshold_shift_V": -0.912, "largest_force_left_eV_per_angstrom": 0.092, "dopants": {"Nb": {"effective_coordination_number": 4.8, "oxygen_bond_angstrom": 1.931, "share_of_its_oxygens_on_Si": 0.28, "share_of_its_oxygens_on_Hf": 0.56}, "Zr": {"effective_coordination_number": 5.42, "oxygen_bond_angstrom": 2.095, "share_of_its_oxygens_on_Si": 0.22, "share_of_its_oxygens_on_Hf": 0.72}}, "Si_O_Si_bridges": 42, "oxygens_on_one_Si": 12, "O_O_bonds": 0}, "structure_from_the_learned_potentials": {"cell_angstrom": [10.5, 10.5, 30.0], "elements": "Si Si Si O O Si O Si O O O O O Si O Si O Si O O O Si O O Si O O O O O Si Si Si O Si Si O Si O O O O Si O Si O O O O O Si Si O O O Si Si O O O Si O O Si O O O O O O O O O O Hf O Hf Hf Hf O O Hf O O O O O O Hf Hf O Hf Hf O O Hf Hf O O Hf Hf Hf O O O Hf O Hf O Hf Hf O O O O O Hf O O Hf O O O O O O O O O O Hf O O O O O Hf O O Hf O O O Hf Zr Zr O O O O O Nb O O O Zr O Nb O O O Zr O O Nb Nb O O O O", "tags": "01111111100001010101110111110010001100111110011111000000000100001001011121112222112112211221212212122121211122121112112211112121121122212122222111111111111111111111111111", "positions_angstrom": [[6.223, 4.49, 6.851], [6.402, 4.031, 10.004], [8.521, 2.485, 11.1], [2.953, 3.053, 11.681], [5.798, 6.572, 15.561], [1.293, 5.574, 11.022], [1.096, 4.844, 9.604], [0.961, 4.711, 13.775], [0.618, 4.666, 12.184], [4.187, 0.811, 6.2], [7.568, 8.087, 6.302], [6.368, 3.982, 8.379], [7.666, 4.291, 6.103], [3.708, 4.023, 14.828], [9.73, 7.758, 7.783], [2.942, 1.442, 11.617], [4.166, 2.169, 8.394], [9.439, 2.511, 13.876], [9.373, 4.705, 8.037], [8.413, 2.86, 12.67], [3.116, 0.847, 13.096], [0.086, 0.622, 11.77], [4.89, 8.663, 6.655], [1.193, 3.318, 20.624], [6.901, 5.315, 15.24], [7.265, 5.164, 10.849], [7.78, 7.408, 12.264], [6.4, 9.466, 10.848], [3.679, 10.112, 8.494], [10.27, 10.38, 7.511], [6.919, 9.449, 9.291], [9.988, 9.17, 8.524], [6.169, 7.696, 7.111], [6.127, 0.39, 8.676], [6.953, 5.991, 12.209], [3.837, 4.388, 11.812], [9.416, 6.224, 5.754], [9.2, 7.764, 6.248], [9.522, 3.443, 10.29], [2.878, 5.659, 11.448], [0.098, 9.505, 11.674], [10.169, 3.908, 14.378], [1.137, 8.587, 10.788], [8.571, 9.499, 9.202], [10.389, 3.931, 9.05], [5.471, 6.736, 12.187], [9.21, 1.027, 11.0], [7.048, 2.599, 10.447], [0.628, 7.038, 10.878], [6.289, 3.916, 15.771], [9.216, 4.729, 6.407], [3.746, 9.859, 6.874], [6.428, 7.874, 8.734], [5.076, 3.48, 6.245], [2.205, 9.547, 6.333], [0.645, 10.102, 6.177], [0.906, 2.618, 6.508], [0.977, 9.071, 9.145], [0.717, 1.18, 5.706], [4.95, 4.238, 10.668], [3.995, 2.358, 6.774], [5.842, 6.102, 6.813], [2.51, 2.918, 6.382], [4.596, 0.791, 9.157], [4.192, 0.919, 10.707], [0.59, 2.769, 8.128], [10.373, 3.712, 5.831], [2.508, 8.559, 11.675], [10.183, 8.895, 5.482], [7.15, 5.242, 13.625], [4.694, 8.688, 13.9], [4.352, 4.492, 13.384], [9.804, 4.708, 22.695], [6.732, 9.199, 19.208], [9.832, 2.378, 20.456], [1.004, 1.075, 16.029], [1.055, 0.573, 22.988], [6.304, 8.481, 24.085], [2.8, 3.234, 24.088], [6.304, 9.955, 22.696], [4.618, 6.002, 20.812], [4.526, 4.615, 19.311], [6.304, 1.982, 22.503], [9.391, 9.182, 19.775], [1.116, 8.478, 20.597], [4.552, 1.938, 24.46], [1.054, 1.943, 24.461], [4.567, 0.643, 20.762], [6.082, 1.951, 20.269], [9.804, 3.236, 24.088], [2.805, 9.958, 22.702], [9.809, 7.221, 20.278], [6.301, 3.233, 24.087], [0.047, 6.357, 18.525], [1.054, 7.191, 24.461], [9.807, 8.485, 24.09], [4.355, 9.978, 18.78], [2.804, 1.985, 22.502], [4.541, 3.228, 20.789], [4.554, 0.571, 22.987], [4.552, 5.819, 22.981], [0.876, 10.02, 19.332], [6.307, 7.231, 22.498], [4.504, 8.457, 20.126], [8.05, 1.938, 24.459], [1.746, 9.265, 16.456], [6.109, 3.463, 18.758], [2.787, 2.088, 20.397], [8.055, 7.188, 24.454], [1.053, 5.824, 22.985], [6.388, 7.307, 20.04], [1.05, 4.385, 24.514], [5.58, 1.085, 18.412], [5.0, 8.648, 17.12], [1.001, 0.812, 20.937], [4.552, 4.379, 24.509], [2.67, 1.272, 14.963], [1.137, 5.993, 20.798], [9.81, 1.987, 22.504], [2.805, 8.483, 24.088], [8.14, 0.661, 17.611], [10.384, 1.401, 18.786], [5.554, 6.261, 18.394], [8.002, 1.443, 20.694], [8.052, 4.38, 24.51], [8.009, 6.365, 20.944], [9.806, 9.958, 22.701], [2.927, 3.484, 18.814], [2.135, 3.683, 14.378], [6.303, 4.705, 22.696], [2.778, 7.383, 20.274], [2.486, 8.786, 18.441], [4.555, 7.186, 24.454], [2.803, 7.234, 22.501], [9.814, 7.237, 22.502], [8.307, 3.252, 17.481], [8.053, 5.82, 22.983], [8.155, 7.111, 18.69], [2.801, 4.707, 22.699], [8.054, 0.569, 22.988], [4.556, 9.628, 24.512], [8.052, 9.63, 24.513], [1.056, 9.633, 24.518], [6.632, 2.311, 16.986], [9.978, 2.122, 16.928], [2.669, 7.908, 13.618], [3.754, 5.09, 16.046], [2.893, 7.602, 15.956], [10.481, 9.428, 17.486], [0.256, 3.988, 17.352], [1.47, 1.07, 11.028], [8.296, 9.391, 18.103], [2.98, 6.054, 18.659], [2.667, 0.65, 18.974], [7.545, 8.803, 16.422], [8.922, 5.24, 17.859], [4.073, 2.58, 15.443], [4.362, 6.746, 16.832], [6.074, 0.644, 15.758], [7.086, 9.434, 13.847], [0.03, 1.425, 13.213], [1.204, 4.678, 19.075], [8.78, 1.918, 15.209], [1.563, 9.231, 14.446], [6.23, 8.532, 12.477], [6.001, 9.39, 15.503], [8.235, 5.695, 16.049], [1.516, 6.22, 14.006], [3.375, 10.417, 16.208], [9.49, 4.189, 19.682]]}, "structure_after_r2SCAN": {"cell_angstrom": [10.5, 10.5, 30.0], "elements": "Si Si Si O O Si O Si O O O O O Si O Si O Si O O O Si O O Si O O O O O Si Si Si O Si Si O Si O O O O Si O Si O O O O O Si Si O O O Si Si O O O Si O O Si O O O O O O O O O O Hf O Hf Hf Hf O O Hf O O O O O O Hf Hf O Hf Hf O O Hf Hf O O Hf Hf Hf O O O Hf O Hf O Hf Hf O O O O O Hf O O Hf O O O O O O O O O O Hf O O O O O Hf O O Hf O O O Hf Zr Zr O O O O O Nb O O O Zr O Nb O O O Zr O O Nb Nb O O O O", "tags": "01111111100001010101110111110010001100111110011111000000000100001001011121112222112112211221212212122121211122121112112211112121121122212122222111111111111111111111111111", "positions_angstrom": [[6.223, 4.49, 6.851], [6.463, 4.013, 9.975], [8.557, 2.458, 11.07], [3.009, 3.09, 11.665], [6.058, 6.807, 15.324], [1.349, 5.555, 11.027], [1.104, 4.831, 9.614], [1.154, 4.68, 13.801], [0.734, 4.638, 12.224], [4.187, 0.811, 6.2], [7.568, 8.087, 6.302], [6.368, 3.982, 8.379], [7.666, 4.291, 6.103], [4.013, 4.148, 14.781], [9.73, 7.758, 7.783], [2.973, 1.477, 11.617], [4.166, 2.169, 8.394], [9.5, 2.494, 13.804], [9.373, 4.705, 8.037], [8.484, 2.9, 12.624], [3.188, 0.932, 13.11], [0.108, 0.583, 11.743], [4.89, 8.663, 6.655], [1.462, 3.643, 20.308], [7.159, 5.564, 15.006], [7.379, 5.164, 10.686], [7.866, 7.522, 11.903], [6.335, 9.566, 10.76], [3.679, 10.112, 8.494], [10.27, 10.38, 7.511], [6.921, 9.464, 9.246], [9.988, 9.17, 8.524], [6.169, 7.696, 7.111], [6.127, 0.39, 8.676], [7.11, 6.087, 11.983], [3.921, 4.411, 11.759], [9.416, 6.224, 5.754], [9.2, 7.764, 6.248], [9.555, 3.432, 10.293], [2.946, 5.67, 11.399], [0.134, 9.475, 11.646], [10.407, 3.761, 14.405], [1.178, 8.568, 10.764], [8.571, 9.499, 9.202], [10.389, 3.931, 9.05], [5.589, 6.739, 12.039], [9.243, 1.003, 10.959], [7.08, 2.575, 10.435], [0.682, 7.017, 10.899], [6.541, 4.162, 15.512], [9.216, 4.729, 6.407], [3.746, 9.859, 6.874], [6.428, 7.874, 8.734], [5.076, 3.48, 6.245], [2.205, 9.547, 6.333], [0.645, 10.102, 6.177], [0.906, 2.618, 6.508], [0.977, 9.071, 9.145], [0.717, 1.18, 5.706], [5.02, 4.24, 10.623], [3.995, 2.358, 6.774], [5.842, 6.102, 6.813], [2.51, 2.918, 6.382], [4.596, 0.791, 9.157], [4.204, 0.938, 10.704], [0.59, 2.769, 8.128], [10.373, 3.712, 5.831], [2.581, 8.574, 11.581], [10.183, 8.895, 5.482], [7.433, 5.42, 13.408], [4.821, 8.749, 13.706], [4.525, 4.554, 13.284], [10.07, 5.047, 22.391], [6.988, 9.471, 18.979], [10.09, 2.72, 20.166], [1.172, 1.275, 15.823], [1.321, 0.912, 22.684], [6.57, 8.821, 23.78], [3.066, 3.574, 23.783], [6.57, 10.294, 22.391], [4.889, 6.312, 20.521], [4.832, 4.87, 19.039], [6.57, 2.322, 22.198], [9.64, 9.5, 19.581], [1.371, 8.807, 20.376], [4.818, 2.277, 24.156], [1.32, 2.282, 24.156], [4.814, 0.948, 20.447], [6.351, 2.216, 19.951], [10.07, 3.576, 23.783], [3.071, 10.297, 22.397], [10.08, 7.53, 20.003], [6.567, 3.573, 23.782], [0.347, 6.689, 18.224], [1.32, 7.53, 24.156], [10.073, 8.825, 23.785], [4.566, 10.28, 18.448], [3.07, 2.325, 22.197], [4.824, 3.518, 20.508], [4.82, 0.91, 22.682], [4.818, 6.159, 22.676], [1.115, 10.326, 19.1], [6.573, 7.571, 22.194], [4.744, 8.764, 19.817], [8.316, 2.278, 24.154], [1.891, 9.388, 16.253], [6.386, 3.7, 18.474], [3.052, 2.4, 20.096], [8.321, 7.528, 24.15], [1.319, 6.164, 22.68], [6.626, 7.608, 19.803], [1.316, 4.724, 24.209], [5.813, 1.342, 18.081], [5.249, 8.853, 16.874], [1.254, 1.161, 20.642], [4.818, 4.719, 24.204], [2.92, 1.502, 14.956], [1.408, 6.312, 20.492], [10.076, 2.327, 22.199], [3.071, 8.823, 23.783], [8.358, 0.916, 17.427], [10.626, 1.718, 18.504], [5.89, 6.512, 18.146], [8.275, 1.759, 20.404], [8.318, 4.72, 24.205], [8.272, 6.662, 20.645], [10.072, 10.297, 22.396], [3.216, 3.778, 18.518], [2.402, 3.731, 14.416], [6.569, 5.044, 22.391], [3.029, 7.708, 19.998], [2.672, 9.036, 18.223], [4.821, 7.526, 24.149], [3.069, 7.574, 22.196], [10.08, 7.576, 22.197], [8.561, 3.559, 17.219], [8.319, 6.159, 22.678], [8.472, 7.434, 18.413], [3.067, 5.047, 22.394], [8.32, 0.909, 22.683], [4.822, 9.967, 24.208], [8.318, 9.969, 24.208], [1.322, 9.973, 24.213], [6.929, 2.501, 16.646], [10.215, 2.466, 16.684], [2.802, 7.914, 13.52], [4.053, 5.276, 15.924], [3.1, 7.752, 15.798], [10.665, 9.65, 17.296], [0.543, 4.313, 17.078], [1.5, 1.082, 11.05], [8.574, 9.653, 17.899], [3.302, 6.357, 18.366], [2.895, 0.943, 18.696], [7.878, 9.031, 16.19], [9.201, 5.561, 17.598], [4.424, 2.73, 15.431], [4.617, 6.972, 16.657], [6.296, 0.75, 15.488], [7.292, 9.44, 13.593], [0.003, 1.342, 13.188], [1.495, 5.004, 18.775], [8.762, 2.024, 15.142], [1.649, 9.213, 14.283], [6.274, 8.561, 12.321], [6.328, 9.493, 15.279], [8.511, 5.958, 15.775], [1.678, 6.195, 14.005], [3.521, 10.562, 16.139], [9.766, 4.537, 19.396]]}, "run_times": ["melt and quench of 2 cells with the learned potential PET-MAD, 64 runs (170 atoms): 2,002 to 7,638 s each on 4 vCPUs (AMD EPYC, Intel Xeon).", "r²SCAN relaxation, 128 runs (170 atoms): 120 to 1,322 s each on 16 vCPUs (AMD EPYC, Intel Xeon).", "HSE06 single point, 4 runs (170 atoms): 693 to 792 s each on 16 vCPUs (AMD EPYC)."]}